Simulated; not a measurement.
{"material": "amorphous Al₀.₈B₀.₂O₁.₀₉N₀.₂₇ on GaN", "family": "amorphous insulators on GaN and silicon carbide", "design": {"channel": "GaN", "host": "Al", "guest": "B", "share": 0.2, "nitrogen": 0.2}, "what": "band alignment of amorphous Al₀.₈B₀.₂O₁.₀₉N₀.₂₇ on GaN(0001)", "method": "The line-up is the mean of 10 stacks in r²SCAN, and the insulator's edges are the median of 6 vibrating cells in dielectric-dependent PBE0. All were quenched with the learned potential PET-MAD. The channel's edges are HSE06's, with spin–orbit coupling. The code is our DFT code, but for the channel's lattice and spin–orbit shift and the permittivity, which are VASP's. The interfaces are abrupt, with no interlayer. A stack has a gap if r²SCAN gives it over 0.3 eV at its one k-point. The others are averaged in, and the barriers are unsound if they are the majority. The optical permittivity is from r²SCAN in VASP.", "check_against_measurements": {"summary": "Barriers for holes were compared with 18 photoemission values from three groups, mostly of simple oxides on GaN. A change of insulator within one group's values was 0.63 eV off, against 1.03 eV for predicting no change, but among the metal oxides alone it was hardly better than predicting no change. Barriers for electrons failed the same check (1.6 eV off, no better than no change), and oxynitrides, the interface's own dipole and the other properties are unchecked.", "properties": {"barrier for holes": {"bar": "missed, with an error in a change of 0.63 eV, where 0.5 was allowed and predicting no change gives 1.03", "least_change_taken_as_resolved": "0.65 eV"}}, "failed": {"barrier for electrons": "an error in a change of 1.63 eV, against a bar of 0.50 and 1.60 for predicting no change"}}, "known_limit": "Against 12 measured cases on GaN and SiC, ten of this method's conduction edges were within about 0.8 eV, as often high as low. MgO's was about 3 eV too low, and that of an oxide of Al and Ti 1.5 eV too high. So a change in the barrier for electrons between insulators was no better than predicting none.", "caveats": ["By our own rule, a cell is partly crystallised if its cations' strongest Bragg peak is over half a perfect crystal's. Glassy ones have 0.15 to 0.4 of it, and some lie between.", "The hybrid's gaps of these glasses can miss those of real films by about 2 eV either way. Silica's is 9.9 eV against a measured 8.9 (Afanas'ev and Stesmans, 2000), and MgO's barriers on GaN are 2.3 eV for holes and 0.1 for electrons, against a measured 1.2 and 2.8 (Supardan and colleagues, 2019)."], "against_photoemission": "This very pair wasn't compared. In the check's Al₂O₃ on GaN, the insulator's conduction edge over the channel's valence edge is 0.13 eV above the median of 3 series of measurements (whose values span 0.8 eV), and the barrier for holes is within 0.1 eV of the median of 2 series of measurements (whose values span 0.8 eV). Nitrogen moves the valence edge, and this design may miss by another amount.", "percent_of_stacks_with_a_gap": 90.0, "channel_gap_ev": 3.154, "values": {"electron_barrier_ev": 2.617, "hole_barrier_ev": 0.663, "insulator_gap_ev": 6.434}, "standard_errors_of_sampling": {"electron_barrier_ev": 0.164, "hole_barrier_ev": 0.16, "insulator_gap_ev": 0.068}, "partly_crystallised_but_counted_with_the_rest": {"stacks": "0 of 10", "cells_of_the_glass": "0 of 6"}, "definitions": "The barrier for holes is the channel's valence edge less the insulator's, and that for electrons is the insulator's conduction edge less the channel's. By our own rule, the glass's valence edge passes over one filled level for every 20 anions, which in oxides usually puts it 0.2 to 0.7 eV under the highest, and with nitrogen can put it further. Its conduction edge passes over up to as many empty levels that are spread over fewer than ten atoms.", "run_times": ["r²SCAN and HSE06 on the channel's crystal in our DFT code (4 atoms): 11 s on 16 vCPUs (Intel Xeon).", "melt, quench and vibrations of the glass with PET-MAD, 6 runs (130 atoms): 2,277 to 3,212 s each on 4 vCPUs (AMD EPYC).", "r²SCAN relaxation of the glass in our DFT code, 6 runs (130 atoms): 185 to 742 s each on 16 vCPUs (Intel Xeon).", "levels of the glass in our DFT code, once with HSE06 and twice with dielectric-dependent PBE0, 6 runs (130 atoms): 253 to 507 s each on 16 vCPUs (Intel Xeon).", "melt and quench of the insulator on the channel with PET-MAD, 10 runs (318 atoms): 1,314 to 1,953 s each on 16 vCPUs (AMD EPYC, Intel Xeon).", "r²SCAN relaxation of the stack in our DFT code, 10 runs (408 atoms): 375 to 2,450 s each on 16 vCPUs (Intel Xeon)."]}